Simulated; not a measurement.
{"formula": "YZr4Ir5", "space_group": "P4/mmm", "property": "Mössbauer parameters", "of": {"nucleus": "193Ir"}, "method": {"name": "r²SCAN", "program": "dft", "known_error": "These runs use's own PAW data, which differ from the ground state's."}, "notes": ["Spin–orbit coupling is left out, which can move the gradients at and beside Ir. In our tests it moved some heavy elements' by next to nothing, and Bi's in Bi₂Se₃ by over half."], "caution": "Some of these results are doubtful; see the notes after them.", "structure": {"cell": {"a": 3.289, "c": 17.019}, "sites": [["Y", "1a", 0, 0, 0], ["Zr", "2g", 0, 0, 0.2085], ["Zr", "2g", 0, 0, 0.4038], ["Ir", "1d", 0.5, 0.5, 0.5], ["Ir", "2h", 0.5, 0.5, 0.1207], ["Ir", "2h", 0.5, 0.5, 0.3095]], "relaxed_in": "r²SCAN", "starting_structure": "a guess, made by putting other elements into a known structure and scaling its cell"}, "values": {"sites": {"Ir1": {"isomer_shift_mm_per_s": 1.57, "quadrupole_splitting_mm_per_s": -0.51, "Vzz_1e21_V_per_m2": -3.32, "asymmetry": 0, "Vzz_axis": "along c"}, "Ir2": {"isomer_shift_mm_per_s": 1.37, "quadrupole_splitting_mm_per_s": -1.68, "Vzz_1e21_V_per_m2": -10.9, "asymmetry": 0, "Vzz_axis": "along c"}, "Ir3": {"isomer_shift_mm_per_s": 1.51, "quadrupole_splitting_mm_per_s": -0.69, "Vzz_1e21_V_per_m2": -4.5, "asymmetry": 0, "Vzz_axis": "along c"}}, "mean_isomer_shift_mm_per_s": 1.46}, "ground_state": {"method": "r²SCAN", "program": "dft", "energy_above_hull_meV_per_atom": 81, "magnetic_order": "none"}, "notes_on_the_results": {"notes": ["The parameters are for atoms at rest. Velocities are for the γ ray of 73 keV. The splitting has the sign of eQVzz, for the ground level's tabulated quadrupole moment Q of +751 mb (Stone, IAEA, INDC(NDS)-0833, 2021). A site's number counts its element's sites in the structure's order.", "At Ir3, a coarser mesh of k-points changes the quadrupole splitting by 0.04 mm/s.", "By Löwdin's projections in the DFT code, Ir1's d orbitals hold 8.04 electrons, and dxy + dx²−y² − (dxz + dyz)/2 − dz² is +0.03, with z along the axis of Vzz; Ir2's d orbitals hold 8.08 electrons, and dxy + dx²−y² − (dxz + dyz)/2 − dz² is −0.13, with z along the axis of Vzz; Ir3's d orbitals hold 8.05 electrons, and dxy + dx²−y² − (dxz + dyz)/2 − dz² is +0.03, with z along the axis of Vzz. These counts move charge from anions to cations, so they compare only between sites with like neighbours, and to about 0.03 electron. A positive imbalance makes Vzz more positive, but uneven p orbitals, which aren't counted, often outweigh it.", "The isomer shift is against Ir metal, from the density at the nucleus by a straight line that is fitted to the measured shifts of 7 sites. So few sites make the known error itself unsure, and five of them are complex ions, which we calculated in salts of our own choice."]}, "run_times": {"this_property": ["r²SCAN single point with electric field gradients (10 atoms, 2,166 k-points): 2.6 min on 4 vCPUs (Intel Xeon).", "r²SCAN single point with electric field gradients on a coarser k-mesh as a check (10 atoms, 1,024 k-points): 43 s on 4 vCPUs (Intel Xeon).", "r²SCAN single point (10 atoms, 484 k-points): 26 s on 4 vCPUs (AMD EPYC).", "Together these used 15 vCPU-minutes."]}}